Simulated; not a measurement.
{"formula": "ZnBeTe2", "space_group": "Pmc2_1", "property": "lattice thermal conductivity", "of": {"temperature_K": 600}, "method": {"name": "the phonons' Boltzmann equation with three-phonon, four-phonon and isotope scattering, and wave-like tunnelling between branches, on forces from r²SCAN+rVV10", "program": "The DFT code, phono3py 4.13 and FourPhonon 1.3, with our own scripts for the force constants", "known_error": "In our test of r²SCAN near 300 K on 44 crystals that are bonded in three dimensions, it lay typically 13% above single crystals' measured values and 50% above polycrystals', and one in ten was off by a factor of 2."}, "notes": ["Zn and Be are ordered here on sites with like surroundings, over which a real sample may mix them at random. The conductivity is the ordered model's. Scattering by disorder is left out, so the disordered alloy's may be several times lower, above all where it mixes unlike masses.", "The conductivity is a mean over directions, for the perfect lattice as it is at 0 K, whether or not that survives to this temperature.", "The force constants were fitted to the forces in 178 randomly displaced supercells, with Born charges found by perturbation theory with r²SCAN.", "The strongest bonds set the cubic forces' share, which says little of a loosely held atom.", "The carriers' medians are weighted by the heat that each mode carries, and that of the free path needn't be the product of the other two. These medians follow whichever modes still carry the heat, so more scattering can raise them.", "Branches are counted from the lowest at each wavevector.", "The phonons' mesh has 1,377 wavevectors, and a listed mode's share of the heat is that of all its equivalent wavevectors together. The modes nearest Γ also stand for the longer waves that the mesh misses, so their shares, and those of the lowest frequencies, depend on the mesh. The four-phonon rates are sampled at random, so the lifetime and share of a mode that is scattered mostly that way can be far off.", "Tunnelling between branches is in the conductivity, and is left out of the shares of the heat and of the medians.", "The grains' walls are taken to scatter every phonon. The values by axis within one grain include tunnelling.", "An element's sites are numbered in the order in which the structure lists them.", "Wavevectors q are in the reciprocal axes of the conventional cell.", "The values leave out spin–orbit coupling.", "The remaining notes are on the crystal's structure and ground state.", "The gap in r²SCAN+rVV10 is typically 20 to 30% too narrow, by our tests.", "With spin–orbit coupling a gap in r²SCAN+rVV10 is usually too narrow, so it needn't be nearer the real one than the gap without."], "values": {"conductivity_W_per_m_K": 7.4, "conductivity_by_axis_W_per_m_K": {"a": 8.3, "b": 7.1, "c": 6.8}, "isotopically_pure_conductivity_W_per_m_K": 7.6, "conductivity_in_100_nm_grains_W_per_m_K": 4.1, "conductivity_by_axis_within_one_100_nm_grain_W_per_m_K": {"a": 5.0, "b": 3.7, "c": 3.6}, "frequency_below_which_heat_is_carried_in_100_nm_grains_cm-1": {"50%": 61, "90%": 112}, "percent_of_heat_by_the_lowest_three_branches_in_100_nm_grains": 51, "lattice_thermal_diffusivity_mm2_per_s": 4.6, "isochoric_heat_capacity_MJ_per_m3_K": 1.6, "heat_carriers": {"median_free_path_nm": 66, "median_speed_km_per_s": 2.1, "median_lifetime_ps": 27, "percent_of_heat_capacity_that_carries_half_the_heat": 1.2}, "frequency_below_which_heat_is_carried_cm-1": {"50%": 42, "90%": 95}, "percent_of_heat_by_frequency_cm-1": {"0 to 20": 12, "20 to 40": 36, "40 to 60": 19, "60 to 80": 15, "80 to 100": 9, "100 to 120": 4, "over 120": 4}, "percent_of_heat_by_branch": {"1": 25, "2": 25, "3": 20, "4": 6, "5": 4, "6": 4, "7 to 24": 18}, "modes_that_carry_the_most_heat": [{"branch": 3, "at": "q = (0, 1/9, 0)", "equivalent_wavevectors": 2, "frequency_cm-1": 22, "speed_km_per_s": 4.3, "lifetime_ps": 160, "percent_of_heat": 2.3}, {"branch": 3, "at": "q = (0, 1/9, 1/9)", "equivalent_wavevectors": 4, "frequency_cm-1": 32, "speed_km_per_s": 4.1, "lifetime_ps": 97, "percent_of_heat": 2.2}, {"branch": 3, "at": "q = (1/17, 1/9, 1/9)", "equivalent_wavevectors": 8, "frequency_cm-1": 37, "speed_km_per_s": 4.0, "lifetime_ps": 52, "percent_of_heat": 1.9}, {"branch": 3, "at": "q = (1/17, 0, 0)", "equivalent_wavevectors": 2, "frequency_cm-1": 20, "speed_km_per_s": 4.2, "lifetime_ps": 160, "percent_of_heat": 1.9}, {"branch": 1, "at": "q = (1/17, 1/9, 1/9)", "equivalent_wavevectors": 8, "frequency_cm-1": 20, "speed_km_per_s": 2.2, "lifetime_ps": 150, "percent_of_heat": 1.7}, {"branch": 3, "at": "q = (1/17, 0, 1/9)", "equivalent_wavevectors": 4, "frequency_cm-1": 30, "speed_km_per_s": 4.1, "lifetime_ps": 74, "percent_of_heat": 1.7}, {"branch": 3, "at": "q = (1/17, 1/9, 0)", "equivalent_wavevectors": 4, "frequency_cm-1": 30, "speed_km_per_s": 4.1, "lifetime_ps": 73, "percent_of_heat": 1.6}, {"branch": 2, "at": "q = (1/17, 1/9, 0)", "equivalent_wavevectors": 4, "frequency_cm-1": 17, "speed_km_per_s": 2.3, "lifetime_ps": 220, "percent_of_heat": 1.5}], "heat_capacity_weighted_anharmonic_linewidth_percent_of_frequency": 1.7, "that_linewidth_without_four_phonon_scattering_percent": 0.7, "cubic_forces_at_classical_thermal_displacements_percent_of_harmonic": 27, "four_phonon_percent_of_heat_carrying_phonons_scattering": 18, "tunnelling_percent_of_conductivity": 1}, "structure": {"cell": {"a": 4.118, "b": 7.172, "c": 6.815}, "sites": [["Zn", "2a", 0, 0.1702, 0], ["Be", "2b", 0.5, 0.3381, 0.4963], ["Te", "2a", 0, 0.1796, 0.385], ["Te", "2b", 0.5, 0.3486, 0.8568]], "relaxed_in": "r²SCAN+rVV10", "starting_structure": "a calculated one from the Alexandria database"}, "ground_state": {"method": "r²SCAN+rVV10", "program": "dft", "energy_above_hull_meV_per_atom": 18, "magnetic_order": "none"}, "notes_on_the_results": {"notes": ["The conductivity would be 27% higher without four-phonon scattering, and 2% lower in the relaxation-time approximation.", "Our own correction for the longest sound waves, which phono3py's mesh samples poorly, gives 11% of the conductivity.", "By the fitted force constants, the lowest optical mode at Γ is 48 cm⁻¹, moving the atoms mostly along a, with 61% of its kinetic energy on Te (61% on Te2) and 39% on Zn; and the lowest mode of the waves that double the cell, at q = (0, 1/2, 0), is 40 cm⁻¹, moving the atoms mostly along a, with 77% of its kinetic energy on Te (39% on Te2 and 38% on Te1) and 20% on Zn. Under 40 cm⁻¹ the fit can be off by tens of cm⁻¹, and can hide a weak instability. A mode can be low because its atoms are heavy, so these shares needn't show which atom is held most loosely.", "A separate calculation of its harmonic spectrum, by frozen waves, found no imaginary mode at its own wavevectors."]}, "run_times": {"this_property": ["Drawing of randomly displaced supercells: 2 s on 4 vCPUs (AMD EPYC).", "r²SCAN+rVV10 single point, 138 runs: from 4 s (24 atoms, 18 k-points) to 25 s (40 atoms, 3×3×3 k-mesh) on 16 vCPUs (AMD EPYC), summing to 24 min.", "r²SCAN+rVV10 single point, 44 runs: from 13 s (24 atoms, 2×2×2 k-mesh) to 20 s (24 atoms, 12 k-points) on 4 vCPUs (AMD EPYC), summing to 13 min.", "r²SCAN DFPT permittivity and Born charges with their ground state (8 atoms, 72 k-points, further k-points of its own for the field's response): 32 s on 16 vCPUs (AMD EPYC).", "phono3py and FourPhonon, phonon Boltzmann transport with three-phonon scattering and randomly sampled four-phonon processes, after a fit of force constants to given forces (8 atoms, 1,377 three-phonon q-points): 5.2 min on 16 vCPUs (AMD EPYC).", "Together these used 8.7 vCPU-hours."]}}